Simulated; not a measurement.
{"formula": "HgMnI2", "space_group": "R-3m", "property": "magnetic ground state among collinear orders", "method": {"name": "r²SCAN+U+rVV10 (U = 1.7 eV on Mn)", "program": "dft", "known_error": "On oxides and halides with a U in our tests, it told rightly whether a magnet has a net moment or is an antiferromagnet in 158 of 184, missed measured ordered moments by 0.3 μB on average, and gave an order to 10 of 11 that really have none. Its competing phases and elements may have used any of our builds. Put on one zero, their energies agreed within 0.13 meV per atom in nine of ten, but about one magnetic run in fifty ended in another state."}, "notes": ["The moments are spins alone, and a site's is that within a sphere whose radius is about 0.4 of its atom's shortest bond.", "The values with spin–orbit coupling rest on a further run, with no atom moved and the spins started along c. All the others leave it out.", "In our tests on five chlorides and bromides, the gap in r²SCAN with a U was up to 1.5 eV too narrow.", "With spin–orbit coupling a gap in r²SCAN+U+rVV10 is usually too narrow, so it needn't be nearer the real one than the gap without."], "caution": "Some of these results are doubtful; see the notes after them.", "values": {"magnetic_order": "antiferromagnetic", "kind_of_order_is_decided_in_this_method": true, "net_moment_μB_per_formula_unit": 0.0, "site_moments_μB": {"Mn": [4.62, -4.62], "I": [0.06, -0.06]}, "with_spin_orbit": {"sizes_of_spin_moments_μB": {"Mn": 4.62}}, "without_it_on_the_same_k_points": {"sizes_of_spin_moments_μB": {"Mn": 4.62}}, "list_of_orders": [{"order": "the ground state's order (spins opposed in none of the Mn–Mn pairs at 4.09 Å, none at 7.09 Å and all at 9.89 Å)", "energy_meV_per_magnetic_atom": -0.8}, {"order": "parallel spins", "energy_meV_per_magnetic_atom": 0}, {"order": "spins opposed in 1/3 of the Mn–Mn pairs at 4.09 Å, 2/3 at 7.09 Å and 5/6 at 9.89 Å", "energy_meV_per_magnetic_atom": 0.1}, {"order": "spins opposed in 2/3 of the Mn–Mn pairs at 4.09 Å, 1/3 at 7.09 Å and 2/3 at 9.89 Å", "energy_meV_per_magnetic_atom": 1.9}]}, "structure": {"cell": {"a": 4.092, "c": 28.787}, "sites": [["Hg", "3a", 0, 0, 0], ["Mn", "3b", 0, 0, 0.5], ["I", "6c", 0, 0, 0.2254]], "relaxed_in": "r²SCAN+U+rVV10 (U = 1.7 eV on Mn)", "starting_structure": "a calculated one from the Alexandria database"}, "ground_state": {"method": "r²SCAN+U+rVV10", "program": "dft", "energy_above_hull_meV_per_atom": 82}, "notes_on_the_results": {"notes": ["By their coarse meshes of k-points, the list's energies can be several meV off.", "The crystal's strongest bonds, judged by their lengths, formed layers before its relaxation, and now form a three-dimensional network.", "Spins are parallel out to 8.18 Å, and opposed in all of the Mn–Mn pairs at 9.88 Å and in all at 10.70 Å. The spins form alternating (001) layers, 9.6 Å apart.", "This is the lowest state found from nine collinear starts. The list's distances and energies, per Mn, are from rougher runs with fewer k-points, on the structure relaxed from parallel spins. With the two compared states relaxed and with the full k-points, this state lies 0.8 meV per Mn below parallel spins. The list leaves out further states, from +2.6 up."]}}